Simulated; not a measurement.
{"formula": "Ga2UCl6", "space_group": "P2_1/c", "property": "magnetic ordering temperature, exchange couplings and magnons", "method": {"name": "r²SCAN+U (U = 1 eV on uranium) fit to collinear orders' energies, with a classical Monte Carlo", "program": "The DFT code and UppASD 6.0.2", "known_error": "Our tests had too few crystals with such spins to give its error."}, "notes": ["These values belong to the calculated collinear order, which may well not be the real one, and another order would have others.", "The couplings are from the energies of collinear orders, with the relaxed crystal held. 13 runs were made, in cells of up to 36 atoms. The k-meshes have 12 to 24 points.", "The Curie–Weiss temperature is much rougher than an ordering temperature, and can have the wrong sign where couplings compete.", "With the same couplings, quantum spins S would have mean-field and Curie–Weiss temperatures (S + 1)/S times as large as these classical ones.", "With a U the couplings and magnons may still be too strong. Classical spins order too low, which can hide that in the temperature.", "The remaining notes are on the crystal's structure and ground state.", "The ground state's moments on uranium are the spins alone, without the orbital moments that spin–orbit coupling brings. The real moments on uranium, and their order, may be quite different, or they may vanish.", "In our tests on UO₂, CeO₂ and CeF₃, the gap in r²SCAN+U was about 1 to 3 eV too narrow (against the measured gaps in Chen and Kaltsoyannis, J. Phys. Chem. C 126, 11426, 2022; Lukens et al., Chemical Science, 2023; and Itoh et al., Journal of Luminescence, 2009).", "With spin–orbit coupling a gap in r²SCAN+U is usually too narrow, so it needn't be nearer the real one than the gap without.", "r²SCAN+U can choose the wrong magnetic order, or give one to a crystal that really has none."], "caution": "Some of these results are doubtful; see the notes after them.", "values": {"curie_temperature_K": null}, "structure": {"cell": {"a": 7.139, "b": 7.883, "c": 11.807, "beta": 122.04}, "sites": [["Ga", "4e", 0.3186, 0.1052, 0.7926], ["U", "2a", 0, 0, 0], ["Cl", "4e", 0.1065, 0.0454, 0.2471], ["Cl", "4e", 0.2404, 0.7747, 0.5718], ["Cl", "4e", 0.3601, 0.1657, 0.0401]], "relaxed_in": "r²SCAN+U (U = 1 eV on uranium)", "starting_structure": "a calculated one from the Alexandria database"}, "ground_state": {"method": "r²SCAN+U", "program": "dft", "energy_above_hull_meV_per_atom": 131, "magnetic_order": "ferromagnetic", "kind_of_order_is_decided_in_this_method": false}, "notes_on_the_results": {"notes": ["Because of the f moments of U, none of the figures below is given as a value.", "They are fitted to E = −Σ J e·e over pairs of unit vectors, so a positive J favours parallel spins. There are 4 couplings, out to 7.9 Å, which take in those of longer bonds. The fit misses the energies by 0.00 meV per spin, where those energies span 0.08 meV per spin. The spins are U 2.0 μB, by the orders' net moments. Spin–orbit coupling is left out, and the functional describes the f moments of U badly, so what follows may be far from the truth.", "The chief couplings in meV, each with the first atom's number of such neighbours: U–U +0.02 (4 at 7.10 Å), −0.01 (2 at 7.14 Å), 0.00 (4 at 7.53 Å), +0.01 (2 at 7.88 Å).", "All of one atom's couplings add up to: U +0.05 meV.", "Cooled in UppASD, the model ends in another collinear order, 0.03 meV per spin below this order. That gain is 54.9% of the cooled state's energy. In that state the U–U pairs at 7.14 Å that are parallel in this order have a mean cosine of −1.00, and the U–U pairs at 7.53 Å that are parallel in this order have a mean cosine of −1.00.", "In a classical Monte Carlo (UppASD) the cooled state orders at 0.29 K, against 0.39 K in mean field. That state isn't the collinear order that was calculated. The Curie–Weiss temperature is +0.18 K for these classical spins.", "The remaining notes are on the crystal's structure and ground state.", "The crystal's relaxation moved far from the starting structure.", "The magnetic order is undecided, since the lowest states are too close to rank with confidence.", "The gap depends on the order: in r²SCAN+U and on the same k-points, another state, with opposed spins and no net moment, has a gap that is 0.06 eV wider."]}, "run_times": {"this_property": ["r²SCAN+U single point, 12 runs (spin-polarised): from 31 s (18 atoms, 24 k-points) to 2.3 min (36 atoms, 12 k-points) on 16 vCPUs, summing to 14 min.", "r²SCAN+U single point (18 atoms, 24 k-points, spin-polarised): 45 s on 4 vCPUs (AMD EPYC).", "UppASD, classical Heisenberg Monte Carlo temperature scan with the model's ground state (2 spins and 12 couplings per cell, supercells of some thousands of spins): 21 s on 16 vCPUs (Intel Xeon).", "Together these used 3.8 vCPU-hours."]}}